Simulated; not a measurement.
{"formula": "RbCrOsO6", "space_group": "P312", "property": "orbital make-up of the electronic states", "method": {"name": "r²SCAN, with Löwdin's projections of the states", "program": "our DFT code", "known_error": "In our tests on 61 crystals, our DFT code and VASP agreed within 0.05 eV on a centre and 1 point on a share nine times in ten, but another choice of orbitals often changes a share by 10 to 60% of itself, and typically moves a centre by 0.1 eV, or by 0.3 for an early metal's d and 0.7 for a metal's p."}, "notes": ["Our DFT code projects the states on free atoms' orbitals, made orthogonal by Löwdin's method, and our own script averages over energy, so counts and shares are approximate.", "A shell's centre is the mean energy of the middle 80% of its filled states, over all its element's atoms, and its marks are the means around their 10% and 90% points. Its count includes its share of the bonds, so a formally empty shell has one too.", "What a shell has below the lowest energy that is counted, as in the 2s bands of N, O and F, is left out, so its count can be short.", "Energies are from the valence-band top, and states are counted down to −12 eV, or −17 for Rb 4p. A shell may have gaps between its marks, so its centre is a mean and needn't be a level. Weight in a distant band can pull a mark far out, and the centre too.", "The shares of the highest filled and the lowest empty state are means over any states that are degenerate with them. Those within 0.3 eV can differ, since a flatter band nearby can outweigh that state.", "The rest of the states lies in shells that aren't named, such as most elements' outer s, or in no orbital, as between the atoms. Most metals' empty p shells aren't projected on, so their neighbours' counts and shares take in part of that weight.", "These states are calculated without spin–orbit coupling, which would split Os 5d and Rb 4p.", "The remaining notes are on the crystal's structure and ground state.", "r²SCAN can choose the wrong magnetic order, or give one to a crystal that really has none."], "caution": "The crystal's structure or ground state is in some doubt; see the notes after the results.", "values": {"filled_shells": {"Rb 4p": {"electrons_per_atom": 6.0, "centre_eV": -9.47, "lower_mark_eV": -9.5, "upper_mark_eV": -9.1}, "Cr 3d": {"electrons_per_atom": 4.0, "centre_eV": -2.72, "lower_mark_eV": -6.3, "upper_mark_eV": -0.3}, "Os 5d": {"electrons_per_atom": 4.8, "centre_eV": -6.46, "lower_mark_eV": -7.2, "upper_mark_eV": -2.0}, "O 2p": {"electrons_per_atom": 4.8, "centre_eV": -3.8, "lower_mark_eV": -6.9, "upper_mark_eV": -1.9}}, "shares_within_0.3_eV_of_the_valence_band_top_percent": {"Cr 3d": 49, "O 2p": 36, "Os 5d": 12, "the rest": 3}, "shares_within_0.3_eV_of_the_conduction_band_bottom_percent": {"O 2p": 47, "Os 5d": 41, "Cr 3d": 7, "the rest": 4}, "shares_of_the_highest_filled_state_percent": {"Cr 3d": 51, "O 2p": 38, "Os 5d": 8, "the rest": 3}, "shares_of_the_lowest_empty_state_percent": {"O 2p": 44, "Os 5d": 43, "Cr 3d": 8, "the rest": 5}}, "structure": {"cell": {"a": 5.116, "c": 6.22}, "sites": [["Rb", "1a", 0, 0, 0], ["Cr", "1d", "1/3", "2/3", 0.5], ["Os", "1f", "2/3", "1/3", 0.5], ["O", "6l", 0.3955, 0.0083, 0.6678]], "relaxed_in": "r²SCAN", "starting_structure": "a calculated one from the Alexandria database"}, "ground_state": {"method": "r²SCAN", "program": "our DFT code", "energy_above_hull_meV_per_atom": 103, "magnetic_order": "antiferromagnetic", "kind_of_order_is_decided_in_this_method": false}, "notes_on_the_results": {"notes": ["The highest energy at which Rb 4p holds most of the states is −9.31 eV, and the next band begins 1.95 eV above that.", "The remaining notes are on the crystal's structure and ground state.", "The magnetic order is undecided, since the states that were compared may fill their orbitals differently.", "In its magnetic order, a distortion shifts atoms by up to 0.02 Å, which is averaged out in the structure that is given.", "The ground state's band edges weren't searched for again with spin–orbit coupling, so its gap with that may be too wide.", "Without a U, the gap in r²SCAN of a compound with moments on an open d shell can be several times too narrow."]}, "run_times": {"this_property": ["Our DFT code, r²SCAN single point with density of states (36 atoms, 48 k-points, 384-point k-mesh for the density of states, spin-polarised): 12 min on 16 vCPUs (Intel Xeon)."]}}